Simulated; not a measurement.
{"compound": "Fe(C7H7O2)(C5H5)", "formula": "C12H12FeO2", "g_per_mol": 244.1, "ligands_with_charges_guessed_from_their_bond_lengths": {"C7H7O2": "COC([O-])=C1C=CC=C1, bound by 5 C", "C5H5": "c1cc[cH-]c1, bound by 5 C"}, "crystal": "The start is a measured structure (at 200 K, Beck et al., 2001, Zeitschrift f\\\"ur Kristallographie - New Crystal Structures 216 403; COD 8101023). As it's used here, it's in P2_1/c and is made of molecules, with 8 C12H12FeO2 in a primitive cell.", "method": "Plane-wave PAW DFT in VASP 6.6.1, at 520 eV, without spin–orbit coupling. rev-vdW-DF2 relaxed the crystal, with its cell and in its starting symmetry unless a mode at Γ proved clearly unstable, and the free molecule. r²SCAN-D4, r²SCAN+rVV10 and, in all but the dearest crystals, PBE0-D4 are single points on those structures. The compound is taken to stay this crystal and to evaporate whole: melting, other crystal forms, the loss of a ligand and decomposition weren't calculated, so a value doesn't show that it can be sublimed. Each molecule is in a cube that keeps it over 9 Å from its images, with a dipole correction. The crystal's k-mesh is 3×1×1 for its energies, in a primitive cell of 5.9×15.7×22.9 Å, and repeats over at least 10.5 Å for its relaxation. PBE0's exact exchange is cut off at 7 Å in both phases. No larger or smaller molecule was tried in the vapour. Its vibrations weren't calculated, so it has no vapour pressure, and the crystal's stability is untested.", "known_errors": ["In a check against measurements, rev-vdW-DF2 met our marks for enthalpies and temperatures, but missed our mark for changes between like compounds. They're mostly halides, carbonyls, cyclopentadienyls and β-diketonates, with no amide or alkoxide. Some vibrations, single points and gases' shapes were redone after its first scores.", "On 69 measured crystals the enthalpy's mean error was 13% in rev-vdW-DF2, 13% in r²SCAN-D4, 19% in r²SCAN+rVV10 and 11% in PBE0-D4, with biases of +8%, +3%, +17% and +3%. Part of that is the measurements', as two of one compound differ by 13% on average, in the 39 that have several. In rev-vdW-DF2 the change between 92 like pairs was off by 14 kJ/mol (81% of its mean size), with the right sign in 40 of the 53 changes of 10 kJ/mol or more.", "On 29, the kelvins at which a measured pressure is reached were off by 8%, 12%, 8% and 12%, in that order of methods, and the pressures by a mean 1.0, 1.6, 1.0 and 1.7 powers of ten. For the 16 metal-organics, hypothetical packings included, log10 of the calculated pressure over the measured one averaged +1.2, +1.9, +0.1 and +2.4, and 9 M(acac)3's entropies of sublimation were 12 to 20% too high, which r²SCAN+rVV10's high enthalpies offset.", "Hypothetical packings were off by 24% in 25 enthalpies and 15% in 6 temperatures, in rev-vdW-DF2. The worst temperature, ZrBr4's, was off by -44%.", "A second DFT program, our DFT code, repeated 44 early crystals' static energies on the same structures. It differed by a mean 1.5% in r²SCAN+rVV10, but was always lower in rev-vdW-DF2: by 4 to 7% for compounds with carbon, and by up to 18% for halides.", "In small crystals, 680 eV (six tested) or finer grids (five) moved the static energies by 0.6% at most. Another 3 Å on the least vacuum and the mesh's least repeat (eleven) moved them by up to 0.3%, or 2% in SbI3. A larger cell for the vibrations moved six crystals' entropies by up to 1.6%, and their lowest optical modes by up to 7%, but in 39 whose first cell had forces of over 0.04 eV/Å it moved the entropy by up to 6%, and in 17 of those a low mode by 10 to 58%. ", "For a random 30 early molecules of over 35 atoms, a longer search of the gas's shapes, from another seed, gained at most 0.6 kJ/mol (0.3% of the static energy). "], "spin": {"net_unpaired_electrons": "0", "about": "No other spin of the crystal's own molecule was calculated."}, "sublimation": [{"change": "Fe(C7H7O2)(C5H5), crystal → Fe(C7H7O2)(C5H5), gas", "static_energy_kJ_per_mol": {"rev-vdW-DF2": 105.1, "r²SCAN-D4": 95.6, "r²SCAN+rVV10": 109.6, "PBE0-D4": 94.1, "range": "15.5 kJ/mol, 15% of their mean size"}, "enthalpy_at_298_K_kJ_per_mol_guessed_as_2RT_less": {"rev-vdW-DF2": 100.1, "r²SCAN-D4": 90.6, "r²SCAN+rVV10": 104.6, "PBE0-D4": 89.2, "range": "15.4 kJ/mol, 16% of their mean size"}}], "parts_of_the_first_static_energy_kJ_per_mol": {"parting_the_rigid_molecules_in_rev-vdW-DF2": 108.4, "their_relaxing_in_the_gas_in_rev-vdW-DF2": -3.4, "the_D4_term_of_r²SCAN-D4": 54.5, "the_D4_term_of_PBE0-D4": 90.5}, "in_rev-vdW-DF2": {"mean_bonds_Å": {"measured": {"Fe–C": 2.039}, "relaxed_crystal": {"Fe–C": 2.035}, "gas": {"Fe–C": 2.034}}, "crystal": {"density_g_per_cm3": 1.609, "short_contacts_between_molecules_Å": {"O···H": 2.17, "C···H": 2.66, "H···H": 2.18}, "space_group": "P2_1/c", "hall_symbol": "-P 2ybc", "cell_Å_and_degrees": [15.709, 5.888, 22.855, 90.0, 107.635, 90.0], "fractional_sites": "Fe 0.7129 0.5583 0.3068; Fe 0.8811 0.2408 0.0971; O 0.6011 0.4999 0.1267; O 0.5977 0.8564 0.1636; O 0.6447 0.1541 0.9852; O 0.6960 0.5142 0.9824; C 0.6014 0.6277 0.1696; C 0.5906 0.9418 0.1024; C 0.8171 0.6926 0.2827; C 0.7939 0.8355 0.3264; C 0.8405 0.4730 0.3098; C 0.8024 0.7028 0.3806; C 0.8313 0.4789 0.3703; C 0.5981 0.5383 0.3311; C 0.6239 0.3178 0.3160; C 0.5868 0.6836 0.2793; C 0.6280 0.3238 0.2543; C 0.6044 0.5505 0.2312; C 0.7073 0.2866 0.9913; C 0.6044 0.5926 0.9700; C 0.8365 0.1631 0.1696; C 0.9325 0.1588 0.1873; C 0.8073 0.3856 0.1468; C 0.9623 0.3797 0.1755; C 0.8850 0.5197 0.1507; C 0.9296 0.0048 0.0499; C 0.9568 0.2292 0.0389; C 0.8341 0.9982 0.0318; C 0.8783 0.3641 0.0142; C 0.8018 0.2206 0.0093; H 0.5901 0.1270 0.1066; H 0.5288 0.8792 0.0692; H 0.6484 0.8857 0.0884; H 0.8154 0.7393 0.2363; H 0.7716 0.0113 0.3191; H 0.8595 0.3270 0.2873; H 0.7855 0.7588 0.4212; H 0.8421 0.3377 0.4025; H 0.5910 0.5865 0.3754; H 0.6396 0.1721 0.3468; H 0.5675 0.8616 0.2756; H 0.6446 0.1836 0.2287; H 0.6088 0.7783 0.9700; H 0.5777 0.5332 0.0065; H 0.5625 0.5278 0.9255; H 0.7927 0.0218 0.1714; H 0.9754 0.0137 0.2052; H 0.7380 0.4394 0.1283; H 0.0314 0.4287 0.1822; H 0.8852 0.6953 0.1357; H 0.9747 0.8658 0.0702; H 0.0256 0.2879 0.0501; H 0.7920 0.8540 0.0345; H 0.8761 0.5430 0.0021"}, "gas": {"Fe(C7H7O2)(C5H5)": {"search": "The learned potential OrbMol-v2 relaxed 24 shaken starts, with any groups turned, and no other isomer tried. DFT relaxed the shape that it has in the crystal's start, and the potential's lowest. The first ended lower, by 0.4 kJ/mol. One ring was then turned halfway to its next atom and it was relaxed again, which gained under 0.3 kJ/mol, if anything.", "ligand_atoms_at_bonding_distance": "Fe has 10 C", "dipole_D": 2.32, "structure_Å": "Fe 0.283 0.667 -0.552; O 0.223 -2.727 1.139; O -1.366 -1.396 2.088; C -0.179 -1.611 1.443; C -2.124 -2.592 2.368; C -1.106 -0.362 -1.628; C -1.553 0.976 -1.378; C 0.134 -0.293 -2.342; C -0.587 1.875 -1.939; C 0.455 1.090 -2.535; C 1.046 1.888 0.895; C 2.089 1.112 0.291; C 0.075 0.991 1.438; C 1.772 -0.271 0.454; C 0.527 -0.353 1.173; H -3.029 -2.251 2.880; H -1.545 -3.272 3.008; H -2.378 -3.114 1.434; H -1.597 -1.274 -1.294; H -2.451 1.259 -0.834; H 0.738 -1.143 -2.651; H -0.624 2.962 -1.898; H 1.347 1.477 -3.023; H 0.988 2.975 0.911; H 2.957 1.509 -0.231; H -0.847 1.257 1.948; H 2.340 -1.126 0.096"}}}, "run_times": ["r²SCAN single point on a molecule, to choose its spin, in VASP (27 atoms): 71 s on 16 vCPUs (Intel Xeon).", "rev-vdW-DF2 relaxation of a crystal and its cell in VASP (216 atoms): 3,571 s on 32 vCPUs (AMD EPYC).", "single points on a crystal, up to r²SCAN+rVV10, in VASP (216 atoms): 1,236 s on 32 vCPUs (Intel Xeon).", "single points on a crystal, up to PBE0, in VASP (216 atoms): 16,485 s on 32 vCPUs (AMD EPYC).", "rev-vdW-DF2 single point on a molecule in its crystal's shape, in VASP, 2 runs (27 atoms): 95 to 111 s each on 16 vCPUs (AMD EPYC, Intel Xeon).", "a search of a molecule's shapes, with the learned potential OrbMol-v2 (27 atoms): 75 s on 8 vCPUs (AMD EPYC).", "rev-vdW-DF2 relaxation of a molecule in VASP, 3 runs (27 atoms): 1,300 to 1,611 s each on 16 vCPUs (AMD EPYC, Intel Xeon).", "single points on a molecule, up to r²SCAN+rVV10, in VASP (27 atoms): 420 s on 16 vCPUs (AMD EPYC).", "single points on a molecule, up to PBE0, in VASP (27 atoms): 168 s on 16 vCPUs (AMD EPYC)."]}